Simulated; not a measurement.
{"formula": "CaLaSn", "space_group": "I4/mmm", "property": "electric field gradients and quadrupole couplings", "method": {"name": "r²SCAN", "program": "dft", "known_error": "In our tests on 74 crystals, 83 quadrupole couplings of various elements lay typically 10% from the measured ones, and within 25% four times in five, though small ones can be far off."}, "notes": ["The gradients are for atoms at rest. Vzz is the tensor's principal value of largest size. A coupling is the size of eQVzz/h, for the isotope's tabulated quadrupole moment Q (Stone, IAEA, INDC(NDS)-0833, 2021).", "Spin–orbit coupling is left out, which can move the gradients at and beside Sn. In our tests it moved some heavy elements' by next to nothing, and Bi's in Bi₂Se₃ by over half."], "caution": "Some of these results are doubtful; see the notes after them.", "structure": {"cell": {"a": 4.79, "c": 17.477}, "sites": [["Ca", "4c", 0, 0.5, 0], ["La", "4e", 0, 0, 0.1743], ["Sn", "4e", 0, 0, 0.3637]], "relaxed_in": "r²SCAN", "starting_structure": "a guess, made by putting other elements into another crystal's structure, and relaxing or resizing it with learned potentials"}, "values": {"sites": {"Ca": {"Vzz_1e21_V_per_m2": -1.46, "asymmetry": 0.45, "isotope": "43Ca", "quadrupole_coupling_size_MHz": 1.44, "highest_NQR_line_MHz": 0.303}, "La": {"Vzz_1e21_V_per_m2": 3.76, "asymmetry": 0.0, "Vzz_axis": "along c (towards a neighbouring Sn)", "isotope": "139La", "quadrupole_coupling_size_MHz": 18.7, "highest_NQR_line_MHz": 4.01}, "Sn": {"Vzz_1e21_V_per_m2": -0.68, "asymmetry": 0.0}}}, "ground_state": {"method": "r²SCAN", "program": "dft", "energy_above_hull_meV_per_atom": 0, "magnetic_order": "none"}, "notes_on_the_results": {"notes": ["At Ca and Sn, a coarser mesh of k-points may change the gradient by up to a quarter, or by 0.04 × 10²¹ V/m² where it is small."]}, "run_times": {"this_property": ["r²SCAN single point with electric field gradients (6 atoms, 1,944 k-points): 10 s on 16 vCPUs (AMD EPYC).", "r²SCAN single point with electric field gradients (6 atoms, 1,125 k-points): 22 s on 4 vCPUs (AMD EPYC).", "Together these used 4.1 vCPU-minutes."]}}